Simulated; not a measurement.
{"film": "amorphous In–Zn oxide (In:Zn = 1:1)", "defect": "one added H", "method": "Plane-wave PAW DFT in VASP 6.6.1, with the potentials In_d, Ga_d_GW, Zn, O and H, at 450 eV, in a periodic amorphous cell of about 72 metal atoms, made self-consistent at the one k-point (¼, ¼, ¼). Each run begins with a rough one in PBEsol, which in a charged cell gives a BRMIX warning, as it starts from neutral atoms. Every run is a single point at a structure that r²SCAN relaxed in our DFT code, in a cell that a learned potential had quenched. A defect's structure is a minimum from a search about one site. It needn't be the lowest there, nor its charge the stable one. The cell has one defect for about 100 O, and a uniform background cancels any charge. Its O are matched to the perfect film's by the least movement, which also names any vacant site, and a distance from the defect is from the nearest of that site and its H. r²SCAN and LAK are meta-GGAs, and HSE06 is a screened hybrid. A quadrupole coupling, as NMR sees it, is C_Q = eQV_zz/h, where V_zz is the largest principal value in size of the electric field gradient at the nucleus, with the atoms at rest and no spin. η is that tensor's asymmetry, from 0 to 1, and near 1 the sign of C_Q means little. Q is 2.85783 for ²H, −25.58 for ¹⁷O, 772 for ¹¹⁵In, 107 for ⁷¹Ga and 122 for ⁶⁷Zn, in mb (Pyykkö, Mol. Phys. 116, 1328, 2018), the last good to 8%. The cores are frozen, so their polarisation is left out. The atoms described are any H, any hydroxyl's O, the nearest metal to any H on metal and, where electrons are trapped, the nearby metal or pair of metals whose spheres gain most s electrons in r²SCAN. Beside an H, those must also match the metals that hold the electrons in our DFT code. If that leaves no O or no metal, the most changed one is added, which is that within 4 Å whose 1s level the defect moves most, up or down. In, Ga and Zn count as bonded to O within 2.65, 2.35 and 2.5 Å, and to H within 2.45, 2.2 and 2.25, and H to O within 1.3.", "film's_making": "The film is modelled by 7 cubic, periodic and stoichiometric cells of 162 atoms, with no surface and no hydrogen of their own. A learned potential cooled each from a melt, at 10 K/ps from 1,900 to 700 K, at no pressure. 5 more of this film's cells were dropped for beginning to crystallise. r²SCAN relaxed the cells to zero pressure, though a cube keeps a shear stress of about 1 GPa, and aged them: it put a vacancy (neutral, and +2) or a proton at each O, or a hydride beside each metal atom, relaxed, undid that and relaxed again, and kept any form that was over 0.04 eV lower with no O–O or metal–metal bond. A wider search can still find lower ones. A sputtered or ALD film isn't made so, and its structure may differ.", "known_errors": "Against PySCF's r²SCAN with all electrons in 11 small molecules, the gradients at In, Ga and Zn were on average 10 to 12% too small with the usual potentials, and 2 to 4% with semicore ones, which free the next s and p shells. With either they were about 4% too small at O, and 3% too large at H. In four cells of amorphous InGaZnO₄, semicore potentials raised In's by 10%, Ga's by 9% and Zn's by 4%. No value here is corrected for that. In five defects' cells with the usual potentials, a cutoff of 600 eV or four k-points moved an element's in r²SCAN by under 1% on average. No larger cell was tried, and no second code has repeated a film.", "lab_check": "Against seven measured couplings of Zn, Ga and O in crystalline oxides and hydroxides, r²SCAN's median miss was 20%, which misses our bar of 15%, LAK's 20% and HSE06's 18%. r²SCAN's were 20 to 26% too small at three Ga, 43% at the one Zn, and up to 17% too large at three O. With semicore potentials, which we tried afterwards, its median miss was 18%. We found none at In or H, or in a film.", "series": "Quadrupole couplings: added H atoms in amorphous In–Zn oxide (In:Zn = 1:1)", "cell": {"name": "cell 6, site 116", "atoms_with_no_defect": "In36 Zn36 O90", "side_Å": 12.78, "film's_density_g/cm³": 6.32}, "charge": "−1", "hydrogen_is": "a hydroxyl", "atoms_within_4_Å_of_the_defect_or_described_below,_by_their_numbers_in_this_cell,_xyz_in_Å": "H 162: 0.00 0.00 0.00; O 118: 0.59 -0.24 -0.75; In 10: -0.11 0.76 2.09; Zn 64: 0.54 -2.22 -0.36; Zn 43: -0.59 0.36 -2.23; Zn 49: 2.11 1.17 -0.63; O 114: -1.81 1.43 -1.08; Zn 69: -0.48 2.76 -0.52; O 77: -1.37 -2.71 -0.04; O 137: -0.14 2.78 1.40; O 98: 1.09 2.40 -1.75; In 14: -1.30 -2.11 2.01; Zn 57: -3.23 0.31 -0.27; O 87: 1.55 -0.48 2.92; O 152: 2.61 -2.10 -0.25; O 116: 0.70 -2.87 1.65; O 147: -3.02 -0.78 1.34; O 112: 2.81 1.57 1.15; Zn 48: 2.37 -1.80 1.74; O 105: -0.78 -1.43 -3.10; Zn 36: -3.18 -2.33 -0.19", "about_this_form": ["In r²SCAN this form's highest filled level lies over the conduction edge or within 0.3 eV of it, so in a larger cell the band may take its electrons.", "Its H is bonded as at charge +1, and metals nearby trap the two further electrons. Except in Ga-rich films with no In, such forms nearly always lie over their site's form at +1 in HSE06, even with the Fermi level at the conduction edge."], "nuclei": [{"nucleus": "²H of atom 162", "is": "a hydroxyl's H", "neighbours_(and_how_many_O_each_metal_has)": "nearest O at 0.985 and 2.55 Å; its O has Zn at 1.99 Å (4 O), Zn at 2.02 Å (5 O), Zn at 2.08 Å (4 O)", "C_Q_MHz": {"r²SCAN": 0.247, "LAK": 0.244, "HSE06": 0.248}, "η": {"r²SCAN": 0.02, "LAK": 0.02, "HSE06": 0.02}}, {"nucleus": "¹⁷O of atom 118", "is": "a hydroxyl's O", "neighbours_(and_how_many_O_each_metal_has)": "Zn at 1.99 Å (4 O), Zn at 2.02 Å (5 O), Zn at 2.08 Å (4 O); H at 0.985 Å", "from_the_defect_Å": 0.99, "in_the_perfect_film": "Zn at 2.02 Å (5 O), Zn at 2.03 Å (4 O), Zn at 2.04 Å (4 O), In at 2.23 Å (5 O)", "moved_from_there_Å": 0.65, "in_the_perfect_film_in_r²SCAN": {"C_Q_MHz": 3.17, "η": 0.76}, "C_Q_MHz": {"r²SCAN": -5.2, "LAK": -5.53, "HSE06": -5.02}, "η": {"r²SCAN": 0.29, "LAK": 0.26, "HSE06": 0.31}}, {"nucleus": "¹¹⁵In of atom 10", "is": "a metal with a share of the trapped electrons", "neighbours": "O at 2.10, 2.13 and 2.24 Å; nearest metal In at 3.11 Å", "from_the_defect_Å": 2.22, "in_the_perfect_film": "O at 2.06, 2.13, 2.14, 2.23 and 2.26 Å; nearest metal Zn at 2.86 Å", "moved_from_there_Å": 0.68, "s_electrons_gained_in_r²SCAN": 0.2, "in_the_perfect_film_in_r²SCAN": {"C_Q_MHz": 333, "η": 0.58}, "C_Q_MHz": {"r²SCAN": -265, "LAK": -276, "HSE06": -286}, "η": {"r²SCAN": 0.84, "LAK": 0.75, "HSE06": 0.77}}], "other_atoms_within_4_Å": {"columns": "the atom (and its neighbours), its distance from the defect in Å, C_Q in MHz in the perfect film in r²SCAN, the same here in r²SCAN, LAK and HSE06, and η here in r²SCAN", "rows": ["Zn 64 (5 O) 2.32 24.5 16.9 17.2 16.9 0.62", "Zn 43 (4 O) 2.33 24.9 27.6 28.1 27.7 0.28", "Zn 49 (4 O) 2.50 14.9 -18.0 -18.4 -18.9 0.72", "O 114 (InZn3) 2.55 2.81 2.16 2.11 2.17 0.71", "Zn 69 (4 O) 2.85 19.2 21.2 21.6 21.4 0.16", "O 77 (InZn3) 3.04 1.36 1.96 1.79 2.02 0.51", "O 137 (In2Zn2) 3.12 3.19 3.73 3.35 3.89 0.66", "O 98 (In2Zn2) 3.16 -1.43 -2.25 -2.14 -2.33 0.32", "In 14 (5 O) 3.19 -301 -198 -192 -207 0.41", "Zn 57 (4 O) 3.26 21.6 22.0 22.5 22.5 0.86", "O 87 (InZn3) 3.34 -2.11 2.64 2.63 2.84 0.23", "O 152 (In2Zn2) 3.36 3.42 4.42 4.20 4.59 0.27", "O 116 (In2Zn2) 3.38 3.71 3.17 3.02 3.29 0.45", "O 147 (In2Zn2) 3.40 3.88 4.30 4.13 4.60 0.59", "O 112 (Zn3, was InZn3) 3.41 4.10 5.06 4.82 5.20 0.78", "Zn 48 (4 O) 3.45 19.1 20.3 20.7 20.6 0.29", "O 105 (In2Zn2) 3.50 -2.88 -3.15 -2.99 -3.28 0.48", "Zn 36 (4 O) 3.95 34.7 32.7 33.1 33.1 0.49"]}, "run_times": ["r²SCAN ground state, with core levels and field gradients, in VASP, 2 runs (162 to 163 atoms): 517 to 789 s each on 16 vCPUs (Intel Xeon).", "LAK ground state, with core levels and field gradients, in VASP (163 atoms): 853 s on 16 vCPUs (Intel Xeon).", "HSE06 ground state, with core levels and field gradients, in VASP (163 atoms): 3,188 s on 16 vCPUs (AMD EPYC)."]}